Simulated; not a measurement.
{"stack_from_the_bottom_up": "Rh(001) | about 7.5 O atoms per nm² | Rh(001)", "subject": "The electrical resistance and the adhesion of a join that holds foreign atoms, such as an etch, a precursor or the air leaves, as at the floor of a via in a chip's wiring.", "series": ["Conductors on both sides of about 7.5 O atoms per nm² (what changes is the conductor)", "O between two crystals of Rh(001) (what changes is its amount)", "About 7.5 foreign atoms per nm² between two crystals of Rh(001) (what changes is their element)"], "method": {"structure": "Plane-wave PAW r²SCAN in our DFT code, at 0 K, with a smooth cutoff centred on 540 eV and no spin–orbit coupling. The slab has 83 atoms and 58 Å², with vacuum beyond it and a dipole correction. Its crystals share one plane lattice, at which each bulk was relaxed along the normal. Each lead's outer planes keep that bulk's spacing, and the upper ones move as one block. The rest was relaxed with 16 k-points in the plane and 0.2 eV of Gaussian smearing, without spin.", "search": "The learned potentials PET-MAD-XS and PET-MAD proposed forms, in 1,575 relaxations and short anneals. Those varied each crystal's translation and twin, the foreign atoms' places, and the number of each lead's atoms at its face (by whole formula units), which come from or go to its bulk. The first, independent searches ended 0.00, 0.23, 0.23 and 0.34 J/m² over PET-MAD's lowest, and others went on from their forms, so a lower one may well exist. r²SCAN relaxed 13 forms, and the lowest that kept both leads' crystals whole is given. The faces, their orientation and the repeat were chosen, and the foreign atoms were kept at the join and from forming a gas's molecules, so their loss wasn't tried.", "resistance": "Landauer transmission at zero bias between two semi-infinite perfect crystals, from plane-wave PAW DFT in our DFT code, in r²SCAN, PBEsol and LAK (the meta-GGA of Lebeda, Aschebrock and Kümmel), all on one structure. The junction's potential comes from a slab of 179 atoms, with about 15 Å or more of each crystal, k-points that span 38 Å or more, a Gaussian smearing of 0.1 eV and no search for lower electronic states. Each crystal's potential comes from a bulk run of its own. The plane waves fade out smoothly around 540 eV in r²SCAN, 510 eV in PBEsol and 570 eV in LAK. The conductance per area, G, is averaged over the electrons' energies at 300 K, with the atoms at rest, and is summed over 74 inequivalent k-points in r²SCAN, on a fixed mesh of 12×12. With G₁ and G₂ the perfect crystals' ballistic conductances, the specific resistance is 1/G − (1/G₁ + 1/G₂)/2, a formula that takes the arriving electrons' directions to be randomised. 1 fΩ m² is 10⁻¹⁵ Ω m².", "adhesion": "The work of separation is the least that was found for a cut at the join, with the foreign atoms free to take any place on either face, so a fast crack may need more. The leads' atoms only relax after each such move, though that can rebuild a face. None comes from or goes to the bulk on parting, so the faces keep any vacancies of the join. The potentials relaxed 871 partings, and r²SCAN their best 6. Those came from two independent searches, whose works differed by 0.04 J/m² (1.5%). They tried other places for the foreign atoms only in cuts that ran among them or within about a plane of the nearest, though then from any depth, and only relaxed the other cuts. Each half keeps the stack's plane lattice, and was shaken and relaxed by r²SCAN, with no other search for reconstructions. The energies are single points with 30 k-points and 0.15 eV of smearing, extrapolated to none, each with a search for lower electronic states, which tries other magnetic orders in r²SCAN only. PBEsol and RPBE use r²SCAN's structures, scaled evenly to their own mean volume of the two leads."}, "checks_and_errors": {"resistance": "This method missed its lab check. On sharp joins of 27 pairs of elemental metals, the main method differed from the resistances measured in cold, mostly sputtered multilayers by a factor of 1.8 on average, with 16 too high, and several off by over threefold. A magnet counted by a quarter of the sum of its two spins' resistances. Without the 4 pairs that mix most in those samples the mean factor was 1.6. Where two pairs' measurements differ by over 75%, it ordered them rightly 83% of the time. Through a layer of h-BN it was many orders of magnitude under the one measurement, whose transferred sheet may not have been in clean contact. We found no usable measurement for a conducting liner, a residue or a compound's join. As a second code, SIESTA with TBtrans repeated 88 of our smaller junctions in PBEsol, on the same structures and by the same formula. Of those, 53 had a liner or residue, and 81 were drawn at random. It gave no result on 2 more. It hadn't finished 2 more. Our DFT code's whole resistance differed from SIESTA's by a median 1.9%, and by at most 17%.", "adhesion": "Works of adhesion missed our lab check, on 12 similar pairs, nearly all with Cu. Clean cells at 0 K differed from the measurements, most of which were made hot, by 99% of their size on average (10 too high).", "our_tests_of_these_stacks": "In 12 stacks, longer leads with refined k-points moved the resistance by under 4%, but by 9% through graphene. In eight, denser k-points moved the work by under 1%. The structure is far less sure. Nearly tied forms have differed twofold in resistance. In ten such joins a repeat of 1.6 to 2 times the area, with nearly the same amount, changed the resistance by a median 11% and by up to 33%. It changed the work by a median 11% and by up to 43%, except that the weakest join's doubled. Those changes include any misses of the searches. In 12 drawn at random, a search of twice the effort from another seed ended over 0.01 J/m² lower twice and higher twice, by up to 0.09 J/m² (about 4% of a typical work). ", "limits": "A join with foreign atoms is in the lowest form that was found with the conductors' faces free to rearrange, and not as a process would leave it. Leads of one conductor are aligned or twinned, so their clean join has no ordinary grain boundary and little or no resistance, whereas two conductors' has its own. The repeat is too small for wide islands. Semilocal functionals can make an oxide or a halide conduct too well."}, "layers_in_r²SCAN": {"lower Rh": {"crystal": "fcc", "surface_cells": 8, "principal_strains_in_the_plane_percent": [0.0, 0.0], "strain_along_the_normal_percent": 0.0}, "O": {"atoms": {"O": 4}, "atoms_per_nm2": 6.9, "range_of_their_heights_A": 1.77}, "upper Rh": {"crystal": "fcc", "surface_cells": 8, "principal_strains_in_the_plane_percent": [0.0, 0.0], "strain_along_the_normal_percent": 0.0, "least_angle_between_its_closest_rows_and_those_of_the_crystal_below_deg": 0}, "the_conductor's_atoms_at_the_join_beyond_two_perfect_faces": -1}, "resistance": {"by_method": {"r²SCAN": {"specific_resistance_fOhm_m2": 0.314, "conductance_per_fOhm_m2": 1.357, "perfect_crystal's_ballistic_conductance_per_fOhm_m2": 2.37, "percent_of_channels_reflected": 42.7, "change_in_the_resistance_on_every_other_k_point_percent": -2.6}, "PBEsol": {"specific_resistance_fOhm_m2": 0.309, "conductance_per_fOhm_m2": 1.362, "perfect_crystal's_ballistic_conductance_per_fOhm_m2": 2.35, "percent_of_channels_reflected": 42.1, "change_in_the_resistance_on_every_other_k_point_percent": -2.5}, "LAK": {"specific_resistance_fOhm_m2": 0.316, "conductance_per_fOhm_m2": 1.367, "perfect_crystal's_ballistic_conductance_per_fOhm_m2": 2.41, "percent_of_channels_reflected": 43.2, "change_in_the_resistance_on_every_other_k_point_percent": -2.8}}, "range_across_methods_as_percent_of_their_mean": 2.2, "what_it_adds_to_a_via_of_10_by_10_nm_in_r²SCAN_ohm": 3.14}, "adhesion": {"the weakest cut": {"work_of_separation_J_m2": {"r²SCAN": 3.01, "PBEsol": 3.21, "RPBE": 2.13}, "O_atoms_on_each_half": {"lower": 2, "upper": 2}, "outer_layers_of_each_relaxed_half_ending_at_its_face": {"lower": "8 Rh / 7 Rh / 2 O", "upper": "8 Rh / 8 Rh / 2 O"}, "work_functions_of_the_parted_faces_in_r²SCAN_eV": {"lower half": 5.34, "upper half": 5.44}}}, "with_copper_for_comparison": {"Cu(111) | about 7.5 O atoms per nm² | Cu(111)": {"specific_resistance_fOhm_m2": {"r²SCAN": 1.27, "PBEsol": 1.19, "LAK": 1.32}, "work_of_separation_J_m2": {"r²SCAN": 1.55, "PBEsol": 1.49, "RPBE": 0.67}}}, "bonds_and_charges_in_r²SCAN": {"O": {"its_atoms": {"O": {"atoms": 4, "mean_bader_charge_e": -0.75}}, "their_neighbours": {"O-O": {"shortest_A": 2.43}, "O-Rh": {"shortest_A": 1.91, "within_2.5_A": {"for_each_atom": 3.0, "mean_A": 1.91}}}, "the_leads'_atoms_within_its_range_of_heights": {"Rh": {"atoms": 7, "mean_bader_charge_e": 0.15}}, "the_leads'_atoms_that_it_touches_beyond_that_range": {"Rh": {"atoms": 8, "mean_bader_charge_e": 0.28}}}, "the leads' deeper relaxed planes": {"lower Rh": {"Rh": {"atoms": 12, "mean_bader_charge_e": -0.01}}, "upper Rh": {"Rh": {"atoms": 16, "mean_bader_charge_e": -0.01}}}, "net_bader_charge_e_per_nm2": {"O": -5.2}}, "notes": ["From the bottom up, the repeat's layers of atoms around the O are 8 Rh / 8 Rh / 2 O / 7 Rh / 2 O / 8 Rh / 8 Rh, with 1.9, 1.2, 0.9, 0.9, 1.2 and 1.9 Å between their mean heights. The plane there that the fewest bonds between the leads' atoms cross has 75% as many as in the lower crystal, counting a bond as fading from 2.77 to 3.09 Å.", "On parting, 2 Rh of the leads moved by over 1 Å (up to 2.9), and the work includes whatever that rebuilding gains.", "r²SCAN found moments of up to 0.8 μB in the lower half, counting the slab's far faces. The other methods' single points lost them, so those moments may be an artefact of r²SCAN."], "structure": {"about": "The relaxed slab. Its first 16 atoms and its next 16 are perfect crystal, which the lower and the upper lead continue.", "cell_A": [[7.6016, 0.0, 0.0], [0.0, 7.6016, 0.0], [0.0, 0.0, 31.0]], "atoms_A": [["Rh", 0.0, 0.0, 8.4], ["Rh", 1.9, 1.9, 8.4], ["Rh", 3.801, 3.801, 8.4], ["Rh", 5.701, 5.701, 8.4], ["Rh", 1.9, 5.701, 8.4], ["Rh", 3.801, 0.0, 8.4], ["Rh", 5.701, 1.9, 8.4], ["Rh", 0.0, 3.801, 8.4], ["Rh", 5.701, 0.0, 6.5], ["Rh", 0.0, 1.9, 6.5], ["Rh", 1.9, 3.801, 6.5], ["Rh", 3.801, 5.701, 6.5], ["Rh", 0.0, 5.701, 6.5], ["Rh", 1.9, 0.0, 6.5], ["Rh", 3.801, 1.9, 6.5], ["Rh", 5.701, 3.801, 6.5], ["Rh", 0.0, 5.701, 22.015], ["Rh", 1.9, 0.0, 22.015], ["Rh", 3.801, 1.9, 22.015], ["Rh", 5.701, 3.801, 22.015], ["Rh", 1.9, 3.801, 22.015], ["Rh", 3.801, 5.701, 22.015], ["Rh", 5.701, 0.0, 22.015], ["Rh", 0.0, 1.9, 22.015], ["Rh", 1.9, 5.701, 23.915], ["Rh", 3.801, 0.0, 23.915], ["Rh", 5.701, 1.9, 23.915], ["Rh", 0.0, 3.801, 23.915], ["Rh", 3.801, 3.801, 23.915], ["Rh", 5.701, 5.701, 23.915], ["Rh", 0.0, 0.0, 23.915], ["Rh", 1.9, 1.9, 23.915], ["Rh", 5.609, 7.51, 14.41], ["Rh", 1.992, 3.892, 14.41], ["Rh", 3.801, 5.701, 14.267], ["Rh", 0.0, 5.701, 14.266], ["Rh", 1.993, 7.509, 14.107], ["Rh", 3.801, 1.9, 14.263], ["Rh", 5.609, 3.893, 14.107], ["Rh", 3.831, 7.576, 12.261], ["Rh", 5.601, 1.995, 12.169], ["Rh", 7.508, 3.902, 12.17], ["Rh", 1.926, 5.671, 12.261], ["Rh", 5.675, 5.731, 12.261], ["Rh", 0.094, 7.501, 12.17], ["Rh", 2.0, 1.806, 12.17], ["Rh", 3.77, 3.826, 12.26], ["Rh", 1.913, 7.589, 10.284], ["Rh", 3.801, 1.9, 10.284], ["Rh", 5.688, 3.814, 10.284], ["Rh", 0.0, 5.701, 10.284], ["Rh", 3.801, 5.701, 10.311], ["Rh", 5.698, -0.003, 10.292], ["Rh", 0.0, 1.9, 10.292], ["Rh", 1.903, 3.804, 10.292], ["Rh", 1.923, 5.731, 16.262], ["Rh", 3.771, 7.579, 16.262], ["Rh", 5.603, 1.805, 16.35], ["Rh", 0.095, 3.899, 16.35], ["Rh", 3.831, 3.823, 16.262], ["Rh", 5.679, 5.671, 16.262], ["Rh", 7.506, 7.503, 16.35], ["Rh", 1.998, 1.995, 16.35], ["Rh", 3.801, 5.701, 18.191], ["Rh", 5.683, 7.583, 18.221], ["Rh", 0.0, 1.9, 18.207], ["Rh", 1.918, 3.819, 18.22], ["Rh", 5.701, 3.802, 18.209], ["Rh", 0.0, 5.701, 18.22], ["Rh", 1.901, -0.001, 18.209], ["Rh", 3.801, 1.9, 18.22], ["Rh", 5.7, 5.695, 20.126], ["Rh", -0.002, 0.006, 20.127], ["Rh", 1.894, 1.902, 20.126], ["Rh", 3.807, 3.803, 20.125], ["Rh", 0.002, 3.794, 20.127], ["Rh", 1.902, 5.707, 20.126], ["Rh", 3.795, -0.002, 20.125], ["Rh", 5.708, 1.898, 20.126], ["O", 6.742, 2.76, 15.144], ["O", 0.858, 2.759, 13.372], ["O", 0.859, 1.041, 15.144], ["O", 6.743, 1.042, 13.372]]}, "run_times": ["r²SCAN relaxation of a bulk crystal, in our DFT code (1 atoms): 7 s on 16 vCPUs (AMD EPYC).", "r²SCAN relaxation of the bulk crystals on their common plane lattice, in our DFT code (1 atoms): 28 s on 16 vCPUs (Intel Xeon).", "search for the stack's forms with the learned potentials PET-MAD-XS and PET-MAD, 7 runs (82 to 84 atoms): 693 to 2,037 s each on 16 vCPUs (AMD EPYC, Intel Xeon).", "r²SCAN relaxation of the stack, in our DFT code, 13 runs (81 to 84 atoms): 224 to 632 s each on 16 vCPUs (AMD EPYC, Intel Xeon).", "r²SCAN single point of a strained bulk crystal, in our DFT code (1 atoms): 16 s on 16 vCPUs (Intel Xeon).", "r²SCAN single point, in our DFT code, 4 runs (33 to 83 atoms): 1,050 to 7,475 s each on 16 vCPUs (Intel Xeon).", "search for the weakest cut with the learned potentials PET-MAD-XS and PET-MAD, 2 runs (83 atoms): 177 to 203 s each on 16 vCPUs (AMD EPYC).", "r²SCAN relaxation of one of the parted halves, in our DFT code, 13 runs (33 to 50 atoms): 56 to 342 s each on 16 vCPUs (AMD EPYC, Intel Xeon).", "PBEsol relaxation of a bulk crystal, in our DFT code (1 atoms): 31 s on 16 vCPUs (Intel Xeon).", "PBEsol single point, in our DFT code, 3 runs (33 to 83 atoms): 228 to 1,289 s each on 16 vCPUs (AMD EPYC, Intel Xeon).", "RPBE relaxation of a bulk crystal, in our DFT code (1 atoms): 25 s on 16 vCPUs (Intel Xeon).", "RPBE single point, in our DFT code, 3 runs (33 to 83 atoms): 265 to 1,134 s each on 16 vCPUs (AMD EPYC, Intel Xeon).", "r²SCAN transmission in our DFT code (179 atoms): 88 s on one H100.", "PBEsol transmission in our DFT code (179 atoms): 74 s on one H100.", "LAK transmission in our DFT code (179 atoms): 88 s on one H100."]}